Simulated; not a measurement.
{"formula": "Ho3Ir2Ge3", "space_group": "Cmcm", "property": "plasma frequency and Fermi velocity", "method": {"name": "r²SCAN", "program": "Our DFT code and BoltzTraP2 26.3.1", "known_error": "In our tests on 28 metals, its plasma frequencies missed the measured ones by 13% in the median and were mostly too high, most of all in the magnets Fe and FeSn, at 1.7 and 2.6 times the measured."}, "notes": ["BoltzTraP2 interpolated the bands from 350 irreducible k-points. The sums over the Fermi surface are at 300 K, without spin–orbit coupling. The plasma frequency is Drude's, unscreened. All electrons are taken to have one mean free path λ, which isn't calculated. Correlations that make electrons heavier are left out.", "The remaining notes are on the crystal's structure and ground state.", "Ho is calculated as trivalent, with its 4f electrons held in the core, so their moment and levels are left out. Its PAW file is pslibrary's, regenerated with an added f projector that was set by agreement with VASP.", "The ground state's values with spin–orbit coupling are our DFT code's without it, plus the changes that VASP finds in r²SCAN, since our DFT code can't add it with our PAW files that hold 4f electrons in the core."], "structure": {"cell": {"a": 4.28, "b": 10.382, "c": 14.205}, "sites": [["Ho", "4c", 0, 0.142, 0.25], ["Ho", "8f", 0, 0.4148, 0.11], ["Ir", "8f", 0, 0.3003, 0.6023], ["Ge", "4c", 0, 0.8433, 0.25], ["Ge", "8f", 0, 0.1236, 0.0353]], "relaxed_in": "r²SCAN", "starting_structure": "a calculated one from the Materials Project"}, "values": {"plasma_frequency_eV": 3.06, "rms_fermi_velocity_1e5_m_per_s": 4.5, "resistivity_times_mean_free_path_1e-16_ohm_m2": 25.4, "lowest_plasma_frequency_eV": 2.42, "highest_plasma_frequency_eV": 4.01, "resistivity_times_mean_free_path_along_best_axis_1e-16_ohm_m2": 17.0, "resistivity_times_mean_free_path_along_worst_axis_1e-16_ohm_m2": 33.9}, "ground_state": {"method": "r²SCAN", "program": "our DFT code", "energy_above_hull_meV_per_atom": 3, "magnetic_order_without_4f_moments": "none"}, "notes_on_the_results": {"notes": ["The plasma frequency is 4.01 eV along a, 2.48 along c and 2.42 along b, with a root mean square of 3.06. On their own k-mesh, these sums have 0.35 states per eV and atom at the Fermi level.", "The resistivity times λ is 17.0 × 10⁻¹⁶ Ω m² along a, 33.5 along c and 33.9 along b, with a harmonic mean of 25.4."]}, "run_times": {"this_property": ["Our DFT code, r²SCAN single point with band energies, 5 runs (16 atoms, 160 k-points): from 18 s (bands at 60 k-points) to 47 s (bands at 320 k-points) on 16 vCPUs (AMD EPYC), summing to 2.8 min.", "BoltzTraP2, band interpolation and Boltzmann transport, 3 runs (16 atoms, 8 bands): from 4 s (60 irreducible k-points) to 5 s (350 irreducible k-points) on 4 vCPUs (AMD EPYC), summing to 13 s.", "Together these used 45 vCPU-minutes."]}}